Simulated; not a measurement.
{"formula": "Ca3Au2Si3", "space_group": "Cmcm", "property": "electric field gradients and quadrupole couplings", "method": {"name": "r²SCAN", "program": "dft", "known_error": "These runs use's own PAW data, which differ from the ground state's."}, "notes": ["The gradients are for atoms at rest. Vzz is the tensor's principal value of largest size. A coupling is the size of eQVzz/h, for the isotope's tabulated quadrupole moment Q (Stone, IAEA, INDC(NDS)-0833, 2021). A site's number counts its element's sites in the structure's order.", "Spin–orbit coupling is left out, which can move the gradients at and beside Au. In our tests it moved some heavy elements' by next to nothing, and Bi's in Bi₂Se₃ by over half."], "caution": "Some of these results are doubtful; see the notes after them.", "values": {"sites": {"Ca1": {"Vzz_1e21_V_per_m2": -0.95, "asymmetry": 0.18, "isotope": "43Ca", "quadrupole_coupling_size_MHz": 0.933, "highest_NQR_line_MHz": 0.199}, "Ca2": {"Vzz_1e21_V_per_m2": -0.83, "asymmetry": 0.57, "isotope": "43Ca", "quadrupole_coupling_size_MHz": 0.818, "highest_NQR_line_MHz": 0.169}, "Au": {"Vzz_1e21_V_per_m2": 50.8, "asymmetry": 0.09, "Vzz_axis": "at 90° to its shortest bond (to Si)", "isotope": "197Au", "quadrupole_coupling_size_MHz": 672, "highest_NQR_line_MHz": 336}, "Si1": {"Vzz_1e21_V_per_m2": 1.55, "asymmetry": 0.88}, "Si2": {"Vzz_1e21_V_per_m2": 2.17, "asymmetry": 0.47}}}, "structure": {"cell": {"a": 4.297, "b": 10.865, "c": 15.178}, "sites": [["Ca", "4c", 0, 0.0838, 0.25], ["Ca", "8f", 0, 0.365, 0.1014], ["Au", "8f", 0, 0.346, 0.6138], ["Si", "4c", 0, 0.7922, 0.25], ["Si", "8f", 0, 0.0814, 0.0482]], "relaxed_in": "r²SCAN", "starting_structure": "a calculated one from the Alexandria database"}, "ground_state": {"method": "r²SCAN", "program": "dft", "energy_above_hull_meV_per_atom": 39, "magnetic_order": "none"}, "notes_on_the_results": {"notes": ["Among the atoms of Au, Vzz lies along 2 different directions.", "By Löwdin's projections in the DFT code, Au's d orbitals hold 9.57 electrons, and dxy + dx²−y² − (dxz + dyz)/2 − dz² is −0.08, with z along the axis of Vzz. These counts move charge from anions to cations, so they compare only between sites with like neighbours, and to about 0.03 electron. A positive imbalance makes Vzz more positive, but uneven p orbitals, which aren't counted, often outweigh it.", "The gradient at Au is less sure than the known error says. Those of linear gold(I) were 11 to 38% too small, and those of square-planar gold(III) up to 1.9 mm/s off, most of all where the measured one is near zero.", "At Ca1, Ca2, Si1 and Si2, a coarser mesh of k-points may change the gradient by up to a quarter, or by 0.04 × 10²¹ V/m² where it is small.", "Where the asymmetry is near 1, Vzz's sign and axis say little."]}, "run_times": {"this_property": ["r²SCAN single point with electric field gradients (16 atoms, 576 k-points): 70 s on 4 vCPUs (Intel Xeon).", "r²SCAN single point with electric field gradients on a coarser k-mesh as a check (16 atoms, 288 k-points): 77 s on 4 vCPUs (Intel Xeon).", "r²SCAN single point (16 atoms, 288 k-points): 18 s on 16 vCPUs (AMD EPYC).", "Together these used 15 vCPU-minutes."]}}